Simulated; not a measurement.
{"series": "dissociative adsorption, as a guest atom changes (reaction: BH₃(g) → BH₂* + H*; crystal: Si; face: (001)-2×1; cover of the other sites: none; at the two atoms of one dimer (bare Si and bare Si))", "what_changes": "a guest atom", "about": "These values are gathered from the members' own records, and the series may have further members that aren't given here. A pair of members is compared in the methods that have both. The methods disagree on it if two put it in opposite orders, each by more than any stated margin, and it's otherwise too close to tell if one is within that margin. Signs are counted likewise. A percentage is null where the mean size is within the margin. Agreement between methods doesn't show that they're right.", "quantities": [{"quantity": "the barrier from the lowest earlier minimum on the surface to the saddle, in eV", "methods_and_checks": ["Plane-wave PAW DFT on slabs in the DFT code, with no zero-point terms. A learned potential proposed the structures, r²SCAN+rVV10 converged them, and any other method is a single point on those. This sort of step missed our check against measurements. Against 3 measured activation energies of hydrides' and HCl's sticking on Si(001) and Ge(001), with zero-point terms added and the lowest of our mechanisms for each, r²SCAN+rVV10 was off by 0.33 eV on average (98% of their mean size), and too low in each. On the same structures the error was 0.26 eV (77%) in HSE06-D3(BJ), 0.21 eV (62%) in rev-vdW-DF2, 0.19 eV (57%) in RPBE. An apparent activation energy of sticking is only a rough measure of the saddle's energy from the gas. RPBE has no dispersion term, so can put a state that dispersion binds, as it does a large adsorbed molecule, far too high. The methods' agreement is therefore also counted without it."], "members": [{"member": "none", "note": "Its own record lists a doubt. In its lowest product a fragment is also bonded to a further atom of the surface, and other members may have missed such a form.", "r²SCAN+rVV10": 0.08, "HSE06-D3(BJ)": 0.08, "rev-vdW-DF2": 0.07, "RPBE": 0.08}, {"member": "with one As atom in the nearest like top site that isn't bonded to the site", "note": "Its own record lists a doubt. In its lowest product a fragment is also bonded to a further atom of the surface, and other members may have missed such a form.", "r²SCAN+rVV10": 0.07, "HSE06-D3(BJ)": 0.07, "rev-vdW-DF2": 0.06, "RPBE": 0.06}, {"member": "with one As atom just under the site", "note": "Its own record lists a doubt. In its lowest product a fragment is also bonded to a further atom of the surface, and other members may have missed such a form. The program warned of one of its states in HSE06-D3(BJ).", "r²SCAN+rVV10": 0.15, "HSE06-D3(BJ)": 0.21, "rev-vdW-DF2": 0.08, "RPBE": 0.11}, {"member": "with one C atom in the nearest like top site that isn't bonded to the site", "note": "Its own record lists a doubt. In its lowest product a fragment is also bonded to a further atom of the surface, and other members may have missed such a form.", "r²SCAN+rVV10": 0.07, "HSE06-D3(BJ)": 0.07, "rev-vdW-DF2": 0.06, "RPBE": 0.06}, {"member": "with one C atom just under the site", "note": "Its own record lists a doubt. In its lowest product a fragment is also bonded to a further atom of the surface, and other members may have missed such a form.", "r²SCAN+rVV10": 0.13, "HSE06-D3(BJ)": 0.18, "rev-vdW-DF2": 0.19, "RPBE": 0.14}, {"member": "with one Ga atom in the nearest like top site that isn't bonded to the site", "note": "Its own record lists a doubt. In its lowest product a fragment is also bonded to a further atom of the surface, and other members may have missed such a form.", "r²SCAN+rVV10": 0.08, "HSE06-D3(BJ)": 0.08, "rev-vdW-DF2": 0.07, "RPBE": 0.08}, {"member": "with one Ga atom just under the site", "note": "Its own record lists a doubt. In its lowest product a fragment is also bonded to a further atom of the surface, and other members may have missed such a form.", "r²SCAN+rVV10": 0.11, "HSE06-D3(BJ)": 0.12, "rev-vdW-DF2": 0.1, "RPBE": 0.1}, {"member": "with one Ge atom in the nearest like top site that isn't bonded to the site", "note": "Its own record lists a doubt. In its lowest product a fragment is also bonded to a further atom of the surface, and other members may have missed such a form.", "r²SCAN+rVV10": 0.08, "HSE06-D3(BJ)": 0.09, "rev-vdW-DF2": 0.08, "RPBE": 0.08}, {"member": "with one Ge atom just under the site", "note": "Its own record lists a doubt. In its lowest product a fragment is also bonded to a further atom of the surface, and other members may have missed such a form.", "r²SCAN+rVV10": 0.07, "HSE06-D3(BJ)": 0.07, "rev-vdW-DF2": 0.06, "RPBE": 0.07}, {"member": "with one P atom in the nearest like top site that isn't bonded to the site", "note": "Its own record lists a doubt. In its lowest product a fragment is also bonded to a further atom of the surface, and other members may have missed such a form.", "r²SCAN+rVV10": 0.07, "HSE06-D3(BJ)": 0.07, "rev-vdW-DF2": 0.06, "RPBE": 0.06}, {"member": "with one P atom just under the site", "note": "Its own record lists a doubt. Its path starts with one bond already parted, for which no saddle was located. In its lowest product a fragment is also bonded to a further atom of the surface, and other members may have missed such a form.", "r²SCAN+rVV10": 0.05, "HSE06-D3(BJ)": 0.05, "rev-vdW-DF2": 0.05, "RPBE": 0.06}, {"member": "with one Sb atom in the nearest like top site that isn't bonded to the site", "note": "Its own record lists a doubt. In its lowest product a fragment is also bonded to a further atom of the surface, and other members may have missed such a form.", "r²SCAN+rVV10": 0.07, "HSE06-D3(BJ)": 0.07, "rev-vdW-DF2": 0.06, "RPBE": 0.07}, {"member": "with one Sb atom just under the site", "note": "Its own record lists a doubt. In its lowest product a fragment is also bonded to a further atom of the surface, and other members may have missed such a form.", "r²SCAN+rVV10": 0.09, "HSE06-D3(BJ)": 0.1, "rev-vdW-DF2": 0.08, "RPBE": 0.09}, {"member": "with one Sn atom in the nearest like top site that isn't bonded to the site", "note": "Its own record lists a doubt. In its lowest product a fragment is also bonded to a further atom of the surface, and other members may have missed such a form.", "r²SCAN+rVV10": 0.09, "HSE06-D3(BJ)": 0.1, "rev-vdW-DF2": 0.09, "RPBE": 0.1}, {"member": "with one Sn atom just under the site", "note": "Its own record lists a doubt. In its lowest product a fragment is also bonded to a further atom of the surface, and other members may have missed such a form.", "r²SCAN+rVV10": 0.07, "HSE06-D3(BJ)": 0.08, "rev-vdW-DF2": 0.07, "RPBE": 0.08}], "agreement": {"margin": 0.03, "all methods but RPBE": {"on_each_member's_sign": {"agree": 15, "disagree": 0}, "on_each_pair's_order": {"agree": 19, "disagree": 0, "too_close_to_tell": 86}}, "all methods": {"on_each_member's_sign": {"agree": 15, "disagree": 0}, "on_each_pair's_order": {"agree": 17, "disagree": 0, "too_close_to_tell": 88}}, "HSE06-D3(BJ) against r²SCAN+rVV10": {"on_each_member's_sign": {"agree": 15, "disagree": 0}, "on_each_pair's_order": {"agree": 34, "disagree": 0, "too_close_to_tell": 71}, "mean_difference": 0.0107, "mean_absolute_difference_as_percent_of_the_mean_size": 12.5, "mean_absolute_difference_in_changes_between_members_as_percent_of_their_mean_size": null}, "rev-vdW-DF2 against r²SCAN+rVV10": {"on_each_member's_sign": {"agree": 15, "disagree": 0}, "on_each_pair's_order": {"agree": 19, "disagree": 0, "too_close_to_tell": 86}, "mean_difference": -0.00667, "mean_absolute_difference_as_percent_of_the_mean_size": 17.2, "mean_absolute_difference_in_changes_between_members_as_percent_of_their_mean_size": null}, "RPBE against r²SCAN+rVV10": {"on_each_member's_sign": {"agree": 15, "disagree": 0}, "on_each_pair's_order": {"agree": 23, "disagree": 0, "too_close_to_tell": 82}, "mean_difference": -0.00267, "mean_absolute_difference_as_percent_of_the_mean_size": 9.4, "mean_absolute_difference_in_changes_between_members_as_percent_of_their_mean_size": null}}}, {"quantity": "the largest rise on the whole way from the reactants to the products, any desorption included, in eV", "methods_and_checks": ["Plane-wave PAW DFT on slabs in the DFT code, with no zero-point terms. A learned potential proposed the structures, r²SCAN+rVV10 converged them, and any other method is a single point on those. This sort of step missed our check against measurements. Against 3 measured activation energies of hydrides' and HCl's sticking on Si(001) and Ge(001), with zero-point terms added and the lowest of our mechanisms for each, r²SCAN+rVV10 was off by 0.33 eV on average (98% of their mean size), and too low in each. On the same structures the error was 0.26 eV (77%) in HSE06-D3(BJ), 0.21 eV (62%) in rev-vdW-DF2, 0.19 eV (57%) in RPBE. An apparent activation energy of sticking is only a rough measure of the saddle's energy from the gas. RPBE has no dispersion term, so can put a state that dispersion binds, as it does a large adsorbed molecule, far too high. The methods' agreement is therefore also counted without it."], "members": [{"member": "none", "note": "Its own record lists a doubt. In its lowest product a fragment is also bonded to a further atom of the surface, and other members may have missed such a form.", "r²SCAN+rVV10": 0.08, "HSE06-D3(BJ)": 0.08, "rev-vdW-DF2": 0.07, "RPBE": 0.08}, {"member": "with one As atom in the nearest like top site that isn't bonded to the site", "note": "Its own record lists a doubt. In its lowest product a fragment is also bonded to a further atom of the surface, and other members may have missed such a form.", "r²SCAN+rVV10": 0.07, "HSE06-D3(BJ)": 0.07, "rev-vdW-DF2": 0.06, "RPBE": 0.06}, {"member": "with one As atom just under the site", "note": "Its own record lists a doubt. In its lowest product a fragment is also bonded to a further atom of the surface, and other members may have missed such a form. The program warned of one of its states in HSE06-D3(BJ).", "r²SCAN+rVV10": 0.15, "HSE06-D3(BJ)": 0.21, "rev-vdW-DF2": 0.08, "RPBE": 0.11}, {"member": "with one C atom in the nearest like top site that isn't bonded to the site", "note": "Its own record lists a doubt. In its lowest product a fragment is also bonded to a further atom of the surface, and other members may have missed such a form.", "r²SCAN+rVV10": 0.07, "HSE06-D3(BJ)": 0.07, "rev-vdW-DF2": 0.06, "RPBE": 0.06}, {"member": "with one C atom just under the site", "note": "Its own record lists a doubt. In its lowest product a fragment is also bonded to a further atom of the surface, and other members may have missed such a form.", "r²SCAN+rVV10": 0.13, "HSE06-D3(BJ)": 0.18, "rev-vdW-DF2": 0.19, "RPBE": 0.14}, {"member": "with one Ga atom in the nearest like top site that isn't bonded to the site", "note": "Its own record lists a doubt. In its lowest product a fragment is also bonded to a further atom of the surface, and other members may have missed such a form.", "r²SCAN+rVV10": 0.08, "HSE06-D3(BJ)": 0.08, "rev-vdW-DF2": 0.07, "RPBE": 0.08}, {"member": "with one Ga atom just under the site", "note": "Its own record lists a doubt. In its lowest product a fragment is also bonded to a further atom of the surface, and other members may have missed such a form.", "r²SCAN+rVV10": 0.11, "HSE06-D3(BJ)": 0.12, "rev-vdW-DF2": 0.1, "RPBE": 0.1}, {"member": "with one Ge atom in the nearest like top site that isn't bonded to the site", "note": "Its own record lists a doubt. In its lowest product a fragment is also bonded to a further atom of the surface, and other members may have missed such a form.", "r²SCAN+rVV10": 0.08, "HSE06-D3(BJ)": 0.09, "rev-vdW-DF2": 0.08, "RPBE": 0.08}, {"member": "with one Ge atom just under the site", "note": "Its own record lists a doubt. In its lowest product a fragment is also bonded to a further atom of the surface, and other members may have missed such a form.", "r²SCAN+rVV10": 0.07, "HSE06-D3(BJ)": 0.07, "rev-vdW-DF2": 0.06, "RPBE": 0.07}, {"member": "with one P atom in the nearest like top site that isn't bonded to the site", "note": "Its own record lists a doubt. In its lowest product a fragment is also bonded to a further atom of the surface, and other members may have missed such a form.", "r²SCAN+rVV10": 0.07, "HSE06-D3(BJ)": 0.07, "rev-vdW-DF2": 0.06, "RPBE": 0.06}, {"member": "with one P atom just under the site", "note": "Its own record lists a doubt. Its path starts with one bond already parted, for which no saddle was located. In its lowest product a fragment is also bonded to a further atom of the surface, and other members may have missed such a form.", "r²SCAN+rVV10": 0.05, "HSE06-D3(BJ)": 0.05, "rev-vdW-DF2": 0.05, "RPBE": 0.06}, {"member": "with one Sb atom in the nearest like top site that isn't bonded to the site", "note": "Its own record lists a doubt. In its lowest product a fragment is also bonded to a further atom of the surface, and other members may have missed such a form.", "r²SCAN+rVV10": 0.07, "HSE06-D3(BJ)": 0.07, "rev-vdW-DF2": 0.06, "RPBE": 0.07}, {"member": "with one Sb atom just under the site", "note": "Its own record lists a doubt. In its lowest product a fragment is also bonded to a further atom of the surface, and other members may have missed such a form.", "r²SCAN+rVV10": 0.09, "HSE06-D3(BJ)": 0.1, "rev-vdW-DF2": 0.08, "RPBE": 0.09}, {"member": "with one Sn atom in the nearest like top site that isn't bonded to the site", "note": "Its own record lists a doubt. In its lowest product a fragment is also bonded to a further atom of the surface, and other members may have missed such a form.", "r²SCAN+rVV10": 0.09, "HSE06-D3(BJ)": 0.1, "rev-vdW-DF2": 0.09, "RPBE": 0.1}, {"member": "with one Sn atom just under the site", "note": "Its own record lists a doubt. In its lowest product a fragment is also bonded to a further atom of the surface, and other members may have missed such a form.", "r²SCAN+rVV10": 0.07, "HSE06-D3(BJ)": 0.08, "rev-vdW-DF2": 0.07, "RPBE": 0.08}], "agreement": {"margin": 0.03, "all methods but RPBE": {"on_each_member's_sign": {"agree": 15, "disagree": 0}, "on_each_pair's_order": {"agree": 19, "disagree": 0, "too_close_to_tell": 86}}, "all methods": {"on_each_member's_sign": {"agree": 15, "disagree": 0}, "on_each_pair's_order": {"agree": 17, "disagree": 0, "too_close_to_tell": 88}}, "HSE06-D3(BJ) against r²SCAN+rVV10": {"on_each_member's_sign": {"agree": 15, "disagree": 0}, "on_each_pair's_order": {"agree": 34, "disagree": 0, "too_close_to_tell": 71}, "mean_difference": 0.0107, "mean_absolute_difference_as_percent_of_the_mean_size": 12.5, "mean_absolute_difference_in_changes_between_members_as_percent_of_their_mean_size": null}, "rev-vdW-DF2 against r²SCAN+rVV10": {"on_each_member's_sign": {"agree": 15, "disagree": 0}, "on_each_pair's_order": {"agree": 19, "disagree": 0, "too_close_to_tell": 86}, "mean_difference": -0.00667, "mean_absolute_difference_as_percent_of_the_mean_size": 17.2, "mean_absolute_difference_in_changes_between_members_as_percent_of_their_mean_size": null}, "RPBE against r²SCAN+rVV10": {"on_each_member's_sign": {"agree": 15, "disagree": 0}, "on_each_pair's_order": {"agree": 23, "disagree": 0, "too_close_to_tell": 82}, "mean_difference": -0.00267, "mean_absolute_difference_as_percent_of_the_mean_size": 9.4, "mean_absolute_difference_in_changes_between_members_as_percent_of_their_mean_size": null}}}, {"quantity": "the saddle's energy from the gas, in eV", "methods_and_checks": ["Plane-wave PAW DFT on slabs in the DFT code, with no zero-point terms. A learned potential proposed the structures, r²SCAN+rVV10 converged them, and any other method is a single point on those. This sort of step missed our check against measurements. Against 3 measured activation energies of hydrides' and HCl's sticking on Si(001) and Ge(001), with zero-point terms added and the lowest of our mechanisms for each, r²SCAN+rVV10 was off by 0.33 eV on average (98% of their mean size), and too low in each. On the same structures the error was 0.26 eV (77%) in HSE06-D3(BJ), 0.21 eV (62%) in rev-vdW-DF2, 0.19 eV (57%) in RPBE. An apparent activation energy of sticking is only a rough measure of the saddle's energy from the gas. RPBE has no dispersion term, so can put a state that dispersion binds, as it does a large adsorbed molecule, far too high. The methods' agreement is therefore also counted without it."], "members": [{"member": "none", "note": "Its own record lists a doubt. In its lowest product a fragment is also bonded to a further atom of the surface, and other members may have missed such a form.", "r²SCAN+rVV10": -2.11, "HSE06-D3(BJ)": -2.06, "rev-vdW-DF2": -1.88, "RPBE": -1.56}, {"member": "with one As atom in the nearest like top site that isn't bonded to the site", "note": "Its own record lists a doubt. In its lowest product a fragment is also bonded to a further atom of the surface, and other members may have missed such a form.", "r²SCAN+rVV10": -2.16, "HSE06-D3(BJ)": -2.12, "rev-vdW-DF2": -1.93, "RPBE": -1.62}, {"member": "with one As atom just under the site", "note": "Its own record lists a doubt. In its lowest product a fragment is also bonded to a further atom of the surface, and other members may have missed such a form. The program warned of one of its states in HSE06-D3(BJ).", "r²SCAN+rVV10": -1.9, "HSE06-D3(BJ)": -1.83, "rev-vdW-DF2": -1.68, "RPBE": -1.34}, {"member": "with one C atom in the nearest like top site that isn't bonded to the site", "note": "Its own record lists a doubt. In its lowest product a fragment is also bonded to a further atom of the surface, and other members may have missed such a form.", "r²SCAN+rVV10": -2.15, "HSE06-D3(BJ)": -2.08, "rev-vdW-DF2": -1.91, "RPBE": -1.61}, {"member": "with one C atom just under the site", "note": "Its own record lists a doubt. In its lowest product a fragment is also bonded to a further atom of the surface, and other members may have missed such a form.", "r²SCAN+rVV10": -2.19, "HSE06-D3(BJ)": -2.23, "rev-vdW-DF2": -1.98, "RPBE": -1.66}, {"member": "with one Ga atom in the nearest like top site that isn't bonded to the site", "note": "Its own record lists a doubt. In its lowest product a fragment is also bonded to a further atom of the surface, and other members may have missed such a form.", "r²SCAN+rVV10": -2.11, "HSE06-D3(BJ)": -2.07, "rev-vdW-DF2": -1.88, "RPBE": -1.57}, {"member": "with one Ga atom just under the site", "note": "Its own record lists a doubt. In its lowest product a fragment is also bonded to a further atom of the surface, and other members may have missed such a form.", "r²SCAN+rVV10": -2.09, "HSE06-D3(BJ)": -2.04, "rev-vdW-DF2": -1.85, "RPBE": -1.55}, {"member": "with one Ge atom in the nearest like top site that isn't bonded to the site", "note": "Its own record lists a doubt. In its lowest product a fragment is also bonded to a further atom of the surface, and other members may have missed such a form.", "r²SCAN+rVV10": -2.1, "HSE06-D3(BJ)": -2.04, "rev-vdW-DF2": -1.87, "RPBE": -1.55}, {"member": "with one Ge atom just under the site", "note": "Its own record lists a doubt. In its lowest product a fragment is also bonded to a further atom of the surface, and other members may have missed such a form.", "r²SCAN+rVV10": -2.13, "HSE06-D3(BJ)": -2.07, "rev-vdW-DF2": -1.88, "RPBE": -1.56}, {"member": "with one P atom in the nearest like top site that isn't bonded to the site", "note": "Its own record lists a doubt. In its lowest product a fragment is also bonded to a further atom of the surface, and other members may have missed such a form.", "r²SCAN+rVV10": -2.16, "HSE06-D3(BJ)": -2.12, "rev-vdW-DF2": -1.93, "RPBE": -1.62}, {"member": "with one P atom just under the site", "note": "Its own record lists a doubt. Its path starts with one bond already parted, for which no saddle was located. In its lowest product a fragment is also bonded to a further atom of the surface, and other members may have missed such a form. The program warned of one of its states in HSE06-D3(BJ).", "r²SCAN+rVV10": -2.12, "HSE06-D3(BJ)": -2.12, "rev-vdW-DF2": -1.83, "RPBE": -1.51}, {"member": "with one Sb atom in the nearest like top site that isn't bonded to the site", "note": "Its own record lists a doubt. In its lowest product a fragment is also bonded to a further atom of the surface, and other members may have missed such a form.", "r²SCAN+rVV10": -2.16, "HSE06-D3(BJ)": -2.13, "rev-vdW-DF2": -1.92, "RPBE": -1.6}, {"member": "with one Sb atom just under the site", "note": "Its own record lists a doubt. In its lowest product a fragment is also bonded to a further atom of the surface, and other members may have missed such a form. The program warned of one of its states in HSE06-D3(BJ).", "r²SCAN+rVV10": -1.95, "HSE06-D3(BJ)": -1.92, "rev-vdW-DF2": -1.66, "RPBE": -1.37}, {"member": "with one Sn atom in the nearest like top site that isn't bonded to the site", "note": "Its own record lists a doubt. In its lowest product a fragment is also bonded to a further atom of the surface, and other members may have missed such a form.", "r²SCAN+rVV10": -2.07, "HSE06-D3(BJ)": -2.02, "rev-vdW-DF2": -1.85, "RPBE": -1.51}, {"member": "with one Sn atom just under the site", "note": "Its own record lists a doubt. In its lowest product a fragment is also bonded to a further atom of the surface, and other members may have missed such a form.", "r²SCAN+rVV10": -2.09, "HSE06-D3(BJ)": -2.03, "rev-vdW-DF2": -1.84, "RPBE": -1.54}], "agreement": {"margin": 0.03, "all methods but RPBE": {"on_each_member's_sign": {"agree": 15, "disagree": 0}, "on_each_pair's_order": {"agree": 58, "disagree": 5, "too_close_to_tell": 42}}, "all methods": {"on_each_member's_sign": {"agree": 15, "disagree": 0}, "on_each_pair's_order": {"agree": 56, "disagree": 6, "too_close_to_tell": 43}}, "HSE06-D3(BJ) against r²SCAN+rVV10": {"on_each_member's_sign": {"agree": 15, "disagree": 0}, "on_each_pair's_order": {"agree": 63, "disagree": 0, "too_close_to_tell": 42}, "mean_difference": 0.0407, "mean_absolute_difference_as_percent_of_the_mean_size": 2.2, "mean_absolute_difference_in_changes_between_members_as_percent_of_their_mean_size": 36.3}, "rev-vdW-DF2 against r²SCAN+rVV10": {"on_each_member's_sign": {"agree": 15, "disagree": 0}, "on_each_pair's_order": {"agree": 61, "disagree": 0, "too_close_to_tell": 44}, "mean_difference": 0.24, "mean_absolute_difference_as_percent_of_the_mean_size": 11.4, "mean_absolute_difference_in_changes_between_members_as_percent_of_their_mean_size": 29.7}, "RPBE against r²SCAN+rVV10": {"on_each_member's_sign": {"agree": 15, "disagree": 0}, "on_each_pair's_order": {"agree": 64, "disagree": 0, "too_close_to_tell": 41}, "mean_difference": 0.555, "mean_absolute_difference_as_percent_of_the_mean_size": 26.4, "mean_absolute_difference_in_changes_between_members_as_percent_of_their_mean_size": 26.5}}}, {"quantity": "the adsorption energy, in eV", "methods_and_checks": ["Plane-wave PAW DFT on slabs in the DFT code, with no zero-point terms. A learned potential proposed the structures, r²SCAN+rVV10 converged them, and any other method is a single point on those. This sort of step missed our check against measurements. Against 3 measured activation energies of hydrides' and HCl's sticking on Si(001) and Ge(001), with zero-point terms added and the lowest of our mechanisms for each, r²SCAN+rVV10 was off by 0.33 eV on average (98% of their mean size), and too low in each. On the same structures the error was 0.26 eV (77%) in HSE06-D3(BJ), 0.21 eV (62%) in rev-vdW-DF2, 0.19 eV (57%) in RPBE. An apparent activation energy of sticking is only a rough measure of the saddle's energy from the gas. RPBE has no dispersion term, so can put a state that dispersion binds, as it does a large adsorbed molecule, far too high. The methods' agreement is therefore also counted without it."], "members": [{"member": "none", "note": "Its own record lists a doubt. In its lowest product a fragment is also bonded to a further atom of the surface, and other members may have missed such a form.", "r²SCAN+rVV10": -2.19, "HSE06-D3(BJ)": -2.14, "rev-vdW-DF2": -1.95, "RPBE": -1.64}, {"member": "with one As atom in the nearest like top site that isn't bonded to the site", "note": "Its own record lists a doubt. In its lowest product a fragment is also bonded to a further atom of the surface, and other members may have missed such a form.", "r²SCAN+rVV10": -2.22, "HSE06-D3(BJ)": -2.19, "rev-vdW-DF2": -1.98, "RPBE": -1.68}, {"member": "with one As atom just under the site", "note": "Its own record lists a doubt. In its lowest product a fragment is also bonded to a further atom of the surface, and other members may have missed such a form. The program warned of one of its states in HSE06-D3(BJ).", "r²SCAN+rVV10": -2.05, "HSE06-D3(BJ)": -2.04, "rev-vdW-DF2": -1.75, "RPBE": -1.46}, {"member": "with one C atom in the nearest like top site that isn't bonded to the site", "note": "Its own record lists a doubt. In its lowest product a fragment is also bonded to a further atom of the surface, and other members may have missed such a form.", "r²SCAN+rVV10": -2.22, "HSE06-D3(BJ)": -2.15, "rev-vdW-DF2": -1.97, "RPBE": -1.67}, {"member": "with one C atom just under the site", "note": "Its own record lists a doubt. In its lowest product a fragment is also bonded to a further atom of the surface, and other members may have missed such a form.", "r²SCAN+rVV10": -2.33, "HSE06-D3(BJ)": -2.41, "rev-vdW-DF2": -2.17, "RPBE": -1.8}, {"member": "with one Ga atom in the nearest like top site that isn't bonded to the site", "note": "Its own record lists a doubt. In its lowest product a fragment is also bonded to a further atom of the surface, and other members may have missed such a form.", "r²SCAN+rVV10": -2.19, "HSE06-D3(BJ)": -2.16, "rev-vdW-DF2": -1.95, "RPBE": -1.65}, {"member": "with one Ga atom just under the site", "note": "Its own record lists a doubt. In its lowest product a fragment is also bonded to a further atom of the surface, and other members may have missed such a form.", "r²SCAN+rVV10": -2.2, "HSE06-D3(BJ)": -2.16, "rev-vdW-DF2": -1.95, "RPBE": -1.65}, {"member": "with one Ge atom in the nearest like top site that isn't bonded to the site", "note": "Its own record lists a doubt. In its lowest product a fragment is also bonded to a further atom of the surface, and other members may have missed such a form.", "r²SCAN+rVV10": -2.18, "HSE06-D3(BJ)": -2.13, "rev-vdW-DF2": -1.95, "RPBE": -1.63}, {"member": "with one Ge atom just under the site", "note": "Its own record lists a doubt. In its lowest product a fragment is also bonded to a further atom of the surface, and other members may have missed such a form.", "r²SCAN+rVV10": -2.19, "HSE06-D3(BJ)": -2.14, "rev-vdW-DF2": -1.94, "RPBE": -1.62}, {"member": "with one P atom in the nearest like top site that isn't bonded to the site", "note": "Its own record lists a doubt. In its lowest product a fragment is also bonded to a further atom of the surface, and other members may have missed such a form.", "r²SCAN+rVV10": -2.22, "HSE06-D3(BJ)": -2.18, "rev-vdW-DF2": -1.98, "RPBE": -1.68}, {"member": "with one Sb atom in the nearest like top site that isn't bonded to the site", "note": "Its own record lists a doubt. In its lowest product a fragment is also bonded to a further atom of the surface, and other members may have missed such a form.", "r²SCAN+rVV10": -2.23, "HSE06-D3(BJ)": -2.2, "rev-vdW-DF2": -1.99, "RPBE": -1.68}, {"member": "with one Sb atom just under the site", "note": "Its own record lists a doubt. In its lowest product a fragment is also bonded to a further atom of the surface, and other members may have missed such a form. The program warned of one of its states in HSE06-D3(BJ).", "r²SCAN+rVV10": -2.04, "HSE06-D3(BJ)": -2.02, "rev-vdW-DF2": -1.74, "RPBE": -1.46}, {"member": "with one Sn atom in the nearest like top site that isn't bonded to the site", "note": "Its own record lists a doubt. In its lowest product a fragment is also bonded to a further atom of the surface, and other members may have missed such a form.", "r²SCAN+rVV10": -2.16, "HSE06-D3(BJ)": -2.13, "rev-vdW-DF2": -1.94, "RPBE": -1.61}, {"member": "with one Sn atom just under the site", "note": "Its own record lists a doubt. In its lowest product a fragment is also bonded to a further atom of the surface, and other members may have missed such a form.", "r²SCAN+rVV10": -2.17, "HSE06-D3(BJ)": -2.1, "rev-vdW-DF2": -1.91, "RPBE": -1.62}], "agreement": {"margin": 0.03, "all methods but RPBE": {"on_each_member's_sign": {"agree": 14, "disagree": 0}, "on_each_pair's_order": {"agree": 46, "disagree": 0, "too_close_to_tell": 45}}, "all methods": {"on_each_member's_sign": {"agree": 14, "disagree": 0}, "on_each_pair's_order": {"agree": 45, "disagree": 0, "too_close_to_tell": 46}}, "HSE06-D3(BJ) against r²SCAN+rVV10": {"on_each_member's_sign": {"agree": 14, "disagree": 0}, "on_each_pair's_order": {"agree": 48, "disagree": 0, "too_close_to_tell": 43}, "mean_difference": 0.0314, "mean_absolute_difference_as_percent_of_the_mean_size": 2.0, "mean_absolute_difference_in_changes_between_members_as_percent_of_their_mean_size": 46.0}, "rev-vdW-DF2 against r²SCAN+rVV10": {"on_each_member's_sign": {"agree": 14, "disagree": 0}, "on_each_pair's_order": {"agree": 46, "disagree": 0, "too_close_to_tell": 45}, "mean_difference": 0.244, "mean_absolute_difference_as_percent_of_the_mean_size": 11.2, "mean_absolute_difference_in_changes_between_members_as_percent_of_their_mean_size": 45.4}, "RPBE against r²SCAN+rVV10": {"on_each_member's_sign": {"agree": 14, "disagree": 0}, "on_each_pair's_order": {"agree": 50, "disagree": 0, "too_close_to_tell": 41}, "mean_difference": 0.553, "mean_absolute_difference_as_percent_of_the_mean_size": 25.3, "mean_absolute_difference_in_changes_between_members_as_percent_of_their_mean_size": 22.7}}}, {"quantity": "the reaction energy, in eV", "methods_and_checks": ["Plane-wave PAW DFT on slabs in the DFT code, with no zero-point terms. A learned potential proposed the structures, r²SCAN+rVV10 converged them, and any other method is a single point on those. This sort of step missed our check against measurements. Against 3 measured activation energies of hydrides' and HCl's sticking on Si(001) and Ge(001), with zero-point terms added and the lowest of our mechanisms for each, r²SCAN+rVV10 was off by 0.33 eV on average (98% of their mean size), and too low in each. On the same structures the error was 0.26 eV (77%) in HSE06-D3(BJ), 0.21 eV (62%) in rev-vdW-DF2, 0.19 eV (57%) in RPBE. An apparent activation energy of sticking is only a rough measure of the saddle's energy from the gas. RPBE has no dispersion term, so can put a state that dispersion binds, as it does a large adsorbed molecule, far too high. The methods' agreement is therefore also counted without it."], "members": [{"member": "none", "note": "Its own record lists a doubt. In its lowest product a fragment is also bonded to a further atom of the surface, and other members may have missed such a form.", "r²SCAN+rVV10": -2.48, "HSE06-D3(BJ)": -2.36, "rev-vdW-DF2": -2.23, "RPBE": -1.83}, {"member": "with one As atom in the nearest like top site that isn't bonded to the site", "note": "Its own record lists a doubt. In its lowest product a fragment is also bonded to a further atom of the surface, and other members may have missed such a form.", "r²SCAN+rVV10": -2.51, "HSE06-D3(BJ)": -2.41, "rev-vdW-DF2": -2.28, "RPBE": -1.9}, {"member": "with one As atom just under the site", "note": "Its own record lists a doubt. In its lowest product a fragment is also bonded to a further atom of the surface, and other members may have missed such a form. The program warned of one of its states in HSE06-D3(BJ).", "r²SCAN+rVV10": -2.58, "HSE06-D3(BJ)": -2.53, "rev-vdW-DF2": -2.25, "RPBE": -1.94}, {"member": "with one C atom in the nearest like top site that isn't bonded to the site", "note": "Its own record says why its value may be off, so it's left out here."}, {"member": "with one C atom just under the site", "note": "Its own record lists a doubt. In its lowest product a fragment is also bonded to a further atom of the surface, and other members may have missed such a form.", "r²SCAN+rVV10": -2.54, "HSE06-D3(BJ)": -2.49, "rev-vdW-DF2": -2.31, "RPBE": -1.91}, {"member": "with one Ga atom in the nearest like top site that isn't bonded to the site", "note": "Its own record lists a doubt. In its lowest product a fragment is also bonded to a further atom of the surface, and other members may have missed such a form.", "r²SCAN+rVV10": -2.26, "HSE06-D3(BJ)": -2.11, "rev-vdW-DF2": -2.06, "RPBE": -1.7}, {"member": "with one Ga atom just under the site", "note": "Its own record lists a doubt. In its lowest product a fragment is also bonded to a further atom of the surface, and other members may have missed such a form.", "r²SCAN+rVV10": -2.41, "HSE06-D3(BJ)": -2.28, "rev-vdW-DF2": -2.11, "RPBE": -1.73}, {"member": "with one Ge atom in the nearest like top site that isn't bonded to the site", "note": "Its own record lists a doubt. In its lowest product a fragment is also bonded to a further atom of the surface, and other members may have missed such a form.", "r²SCAN+rVV10": -2.44, "HSE06-D3(BJ)": -2.32, "rev-vdW-DF2": -2.21, "RPBE": -1.81}, {"member": "with one Ge atom just under the site", "note": "Its own record lists a doubt. In its lowest product a fragment is also bonded to a further atom of the surface, and other members may have missed such a form.", "r²SCAN+rVV10": -2.51, "HSE06-D3(BJ)": -2.4, "rev-vdW-DF2": -2.27, "RPBE": -1.87}, {"member": "with one P atom in the nearest like top site that isn't bonded to the site", "note": "Its own record lists a doubt. In its lowest product a fragment is also bonded to a further atom of the surface, and other members may have missed such a form.", "r²SCAN+rVV10": -2.47, "HSE06-D3(BJ)": -2.36, "rev-vdW-DF2": -2.24, "RPBE": -1.86}, {"member": "with one P atom just under the site", "note": "Its own record lists a doubt. In its lowest product a fragment is also bonded to a further atom of the surface, and other members may have missed such a form. The program warned of one of its states in HSE06-D3(BJ).", "r²SCAN+rVV10": -2.82, "HSE06-D3(BJ)": -2.77, "rev-vdW-DF2": -2.5, "RPBE": -2.18}, {"member": "with one Sb atom in the nearest like top site that isn't bonded to the site", "note": "Its own record lists a doubt. In its lowest product a fragment is also bonded to a further atom of the surface, and other members may have missed such a form.", "r²SCAN+rVV10": -2.56, "HSE06-D3(BJ)": -2.47, "rev-vdW-DF2": -2.31, "RPBE": -1.93}, {"member": "with one Sb atom just under the site", "note": "Its own record lists a doubt. In its lowest product a fragment is also bonded to a further atom of the surface, and other members may have missed such a form. The program warned of one of its states in HSE06-D3(BJ).", "r²SCAN+rVV10": -2.52, "HSE06-D3(BJ)": -2.44, "rev-vdW-DF2": -2.2, "RPBE": -1.85}, {"member": "with one Sn atom in the nearest like top site that isn't bonded to the site", "note": "Its own record lists a doubt. In its lowest product a fragment is also bonded to a further atom of the surface, and other members may have missed such a form.", "r²SCAN+rVV10": -2.4, "HSE06-D3(BJ)": -2.29, "rev-vdW-DF2": -2.18, "RPBE": -1.78}, {"member": "with one Sn atom just under the site", "note": "Its own record lists a doubt. In its lowest product a fragment is also bonded to a further atom of the surface, and other members may have missed such a form.", "r²SCAN+rVV10": -2.44, "HSE06-D3(BJ)": -2.32, "rev-vdW-DF2": -2.18, "RPBE": -1.79}], "agreement": {"margin": 0.03, "all methods but RPBE": {"on_each_member's_sign": {"agree": 14, "disagree": 0}, "on_each_pair's_order": {"agree": 58, "disagree": 4, "too_close_to_tell": 29}}, "all methods": {"on_each_member's_sign": {"agree": 14, "disagree": 0}, "on_each_pair's_order": {"agree": 57, "disagree": 4, "too_close_to_tell": 30}}, "HSE06-D3(BJ) against r²SCAN+rVV10": {"on_each_member's_sign": {"agree": 14, "disagree": 0}, "on_each_pair's_order": {"agree": 71, "disagree": 0, "too_close_to_tell": 20}, "mean_difference": 0.0993, "mean_absolute_difference_as_percent_of_the_mean_size": 4.0, "mean_absolute_difference_in_changes_between_members_as_percent_of_their_mean_size": 27.6}, "rev-vdW-DF2 against r²SCAN+rVV10": {"on_each_member's_sign": {"agree": 14, "disagree": 0}, "on_each_pair's_order": {"agree": 59, "disagree": 2, "too_close_to_tell": 30}, "mean_difference": 0.258, "mean_absolute_difference_as_percent_of_the_mean_size": 10.3, "mean_absolute_difference_in_changes_between_members_as_percent_of_their_mean_size": 36.3}, "RPBE against r²SCAN+rVV10": {"on_each_member's_sign": {"agree": 14, "disagree": 0}, "on_each_pair's_order": {"agree": 65, "disagree": 0, "too_close_to_tell": 26}, "mean_difference": 0.633, "mean_absolute_difference_as_percent_of_the_mean_size": 25.4, "mean_absolute_difference_in_changes_between_members_as_percent_of_their_mean_size": 24.3}}}]}